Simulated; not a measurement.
{"material": "Ca₂In on GaN(000-1)", "family": "contacts to nitride semiconductors", "design": {"semiconductor": "GaN", "face": "(000-1)", "contact": "Ca2In"}, "name": "Ca₂In on GaN(000-1)", "semiconductor": "GaN", "semiconductor_face": "(000-1)", "contact": "Ca2In", "contact_structure": "relaxed from COD 7222694", "contact_space_group": "Pnma", "spin": "none, so any magnetic order is left out", "terminating_element": null, "segregated_element": null, "method": "Periodic cells of alternating semiconductor and contact, each with two interfaces and its own orientation of the contact, which takes the strain. The learned potential PET-MAD chose each cell's endings and arrangement. Our DFT code then relaxed all but the semiconductor's middle in r²SCAN (PAW, 480 eV). A barrier joins r²SCAN's Fermi level to the bulk's HSE06 band edges through the electrostatic potential in that middle, with spin–orbit coupling in the valence edge. It is the named face's, and the interface energy is the mean of that face's and the opposite one's. The interface energy is against the bulk semiconductor and the strained contact, whose strain energy is the learned potential's, at the chemical potentials given, which are in the middle of any range that is left free, and against the pure element for any added atoms. That with no reservoir has each cell at the potentials that favour it least, of those that the two crystals allow. A relaxation has settled once its forces are under 0.12 eV/Å and the next step promises under 0.03 eV, or once they are under 0.35 eV/Å and two steps have gained under 0.03 eV.", "check_against_measurements": {"summary": "This method failed its comparison with measurements on such contacts. Against published electron barriers of 13 contacts on GaN and AlN, it was 1.16 eV off (root mean square), though studies of n-type and p-type layers differ by more than that among themselves. Within one study, the difference between two contacts was 1.00 eV off, which is worse than the 0.42 eV of predicting none. AlGaN₂, BN, most compounds and interface energies are unchecked. That comparison came before the search was made to favour stoichiometric faces, and a rerun of most of its cases was still worse than predicting none. The calculated gaps of GaN and AlN are 3.15 and 5.61 eV, against a measured 3.43 (Liu et al., MRS Proceedings) and 6.02 (Physical Review B 82, 075208, 2010). So these values are this method's, and aren't known to be a real contact's.", "properties": {}}, "notes": ["on this polar face the barrier is rough, as the potential's slope in the semiconductor's middle is followed in a straight line to the face", "every interface is clean and at 0 K; the search lets the outer 3 to 4 Å of each crystal mix, which for a reactive metal can take up most or all of the contact, as that may be only 11 Å thick", "the search is short and can miss the lowest arrangement, and the barriers have no image lowering or band bending", "the k-mesh is shifted to leave out the zone's centre, so states at a band's very edge aren't sampled; a negative barrier means that the Fermi level lies in the band, and its size is rough", "VASP supplied the band edges' small steps from the k-mesh to the true extrema, and the spin–orbit shift", "in choosing the cells, any more or less N than a stoichiometric face has was priced at whichever end of the semiconductor's range of chemical potentials favours it least", "the search could add or remove outer atoms, so the element that meets the contact needn't be the one that usually ends this face"], "electron_barrier_eV": 0.92, "hole_barrier_eV": 2.23, "hse06_band_gap_eV": 3.15, "interface_energy_J_per_m2": 1.15, "interface_energy_with_no_reservoir_J_per_m2": 1.41, "values_are": "means over the cells", "cells_without_a_result": 0, "barrier_standard_error_eV": 0.19, "barrier_standard_error_is": "from the 0.27 eV by which such a contact's cells usually scatter", "chemical_potentials_against_the_elements_eV": {"Ga": -0.65, "N": -0.65, "Ca": -0.35, "In": -0.7}, "cells": [{"contact_face": "(101)", "contact_strains_percent": [3.9, 2.8], "area_angstrom2": 70.4, "formula": "Ca21Ga73In8N73", "electron_barrier_eV": 1.08, "hole_barrier_eV": 2.07, "interface_energy_J_per_m2": 1.17, "rough_electron_barrier_at_the_opposite_face_eV": -0.15, "depth_of_the_deepest_atom_whose_bonding_differs_from_the_bulks_angstrom": 5.5, "k_mesh": [6, 2, 1], "largest_force_eV_per_angstrom": 0.025, "relaxation_settled": true, "thickest_mixed_layer_angstrom": 0.4, "contact_atoms": 29, "contact_atoms_over_3.6_angstrom_from_the_semiconductors": 17, "structure_from_the_learned_potential": {"lattice_angstrom": [[4.783, 2.761, 0.0], [-6.377, 11.045, 0.0], [-2.225, 0.033, 37.607]], "species": ["Ca", "In", "In", "Ga", "Ca", "Ca", "N", "Ca", "Ca", "Ga", "Ga", "N", "N", "N", "N", "N", "Ga", "Ga", "Ga", "N", "Ga", "N", "N", "Ga", "Ga", "Ga", "N", "Ga", "Ga", "Ga", "N", "N", "N", "N", "N", "Ga", "Ga", "N", "Ga", "N", "Ga", "Ga", "Ga", "Ga", "Ga", "Ga", "Ga", "Ga", "Ga", "N", "N", "N", "N", "N", "N", "N", "N", "Ga", "Ga", "Ga", "Ga", "Ga", "Ga", "Ga", "Ga", "N", "N", "N", "N", "N", "N", "N", "N", "Ga", "Ga", "Ga", "Ga", "Ga", "Ga", "Ga", "Ga", "N", "N", "N", "N", "N", "N", "N", "N", "Ga", "Ga", "Ga", "Ga", "Ga", "Ga", "Ga", "Ga", "N", "N", "N", "N", "N", "N", "N", "N", "Ga", "Ga", "Ga", "Ga", "Ga", "Ga", "Ga", "Ga", "N", "N", "N", "N", "N", "N", "N", "N", "Ga", "Ga", "Ga", "Ga", "Ga", "Ga", "Ga", "Ga", "N", "N", "N", "N", "N", "N", "N", "N", "Ga", "Ga", "Ga", "Ga", "Ga", "Ga", "Ga", "Ga", "N", "N", "N", "N", "N", "N", "N", "N", "Ca", "Ca", "Ca", "Ca", "Ca", "In", "In", "Ca", "Ca", "Ca", "In", "Ca", "Ca", "In", "Ca", "Ca", "Ca", "In", "In", "Ca", "Ca", "Ca"], "cartesian_positions_angstrom": [[0.724, 9.484, -15.944], [1.576, 2.602, -15.836], [-0.627, 11.725, -14.368], [1.78, 7.809, -13.778], [0.263, 4.904, -13.709], [3.905, 4.084, -13.389], [2.78, 6.155, -13.492], [-1.84, 8.404, -13.346], [-3.728, 11.467, -13.39], [0.088, 11.647, -11.565], [3.183, 6.267, -11.518], [-2.969, 9.938, -11.548], [3.375, 4.392, -10.921], [-1.456, 7.216, -11.333], [-4.626, 12.606, -11.474], [0.096, 4.461, -11.409], [1.618, 3.409, -10.886], [-3.114, 6.165, -11.338], [0.005, 6.229, -10.629], [1.775, 7.136, -10.496], [0.297, 0.667, -10.58], [0.217, 9.924, -10.571], [-1.327, 12.563, -10.616], [-1.584, 9.002, -10.561], [-3.077, 11.665, -10.63], [-0.001, 4.3, -8.279], [1.553, 3.471, -8.922], [-1.411, 12.536, -8.568], [1.695, 7.088, -8.517], [0.144, 9.867, -8.546], [-0.079, 6.16, -8.513], [0.129, 0.688, -8.541], [-1.668, 9.009, -8.669], [-3.219, 11.757, -8.726], [-3.196, 6.039, -7.655], [3.247, 4.368, -8.764], [1.686, 1.751, -7.957], [-1.552, 3.27, -7.749], [-1.555, 7.281, -7.758], [-4.765, 8.822, -7.628], [-3.096, 10.041, -7.787], [-4.788, 8.371, -5.617], [-3.138, 10.932, -5.551], [-3.249, 5.648, -5.66], [-1.573, 8.241, -5.542], [-1.58, 2.847, -5.7], [0.015, 5.518, -5.235], [0.006, 0.037, -5.201], [1.653, 2.645, -5.693], [-1.61, 11.993, -4.9], [-4.734, 11.915, -4.828], [-0.024, 9.276, -4.928], [-3.176, 9.113, -4.814], [1.602, 6.506, -5.021], [-1.606, 6.358, -4.839], [3.173, 3.755, -4.996], [0.044, 3.648, -4.96], [-1.594, 11.965, -2.917], [-4.783, 11.965, -2.917], [0.0, 9.204, -2.917], [-3.188, 9.204, -2.917], [1.594, 6.443, -2.917], [-1.594, 6.443, -2.917], [3.188, 3.682, -2.917], [0.0, 3.682, -2.917], [-4.783, 8.284, -2.277], [-3.188, 11.045, -2.277], [-3.188, 5.522, -2.277], [-1.594, 8.284, -2.277], [-1.594, 2.761, -2.277], [0.0, 5.522, -2.277], [0.0, 0.0, -2.277], [1.594, 2.761, -2.277], [-4.783, 8.284, -0.32], [-3.188, 11.045, -0.32], [-3.188, 5.522, -0.32], [-1.594, 8.284, -0.32], [-1.594, 2.761, -0.32], [0.0, 5.522, -0.32], [0.0, 0.0, -0.32], [1.594, 2.761, -0.32], [-1.594, 11.965, 0.32], [-4.783, 11.965, 0.32], [0.0, 9.204, 0.32], [-3.188, 9.204, 0.32], [1.594, 6.443, 0.32], [-1.594, 6.443, 0.32], [3.188, 3.682, 0.32], [0.0, 3.682, 0.32], [-1.594, 11.965, 2.277], [-4.783, 11.965, 2.277], [0.0, 9.204, 2.277], [-3.188, 9.204, 2.277], [1.594, 6.443, 2.277], [-1.594, 6.443, 2.277], [3.188, 3.682, 2.277], [0.0, 3.682, 2.277], [-4.783, 8.284, 2.917], [-3.188, 11.045, 2.917], [-3.188, 5.522, 2.917], [-1.594, 8.284, 2.917], [-1.594, 2.761, 2.917], [0.0, 5.522, 2.917], [0.0, 0.0, 2.917], [1.594, 2.761, 2.917], [-4.783, 8.286, 4.865], [-3.193, 11.049, 4.862], [-3.182, 5.521, 4.866], [-1.595, 8.282, 4.861], [-1.592, 2.765, 4.875], [0.004, 5.523, 4.872], [-0.0, 0.01, 4.867], [1.594, 2.768, 4.873], [-1.6, 11.972, 5.489], [-4.784, 11.973, 5.514], [0.001, 9.199, 5.491], [-3.186, 9.208, 5.498], [1.595, 6.444, 5.521], [-1.59, 6.442, 5.513], [3.188, 3.686, 5.521], [-0.001, 3.684, 5.527], [-0.004, 9.191, 7.428], [-1.612, 11.975, 7.427], [-1.582, 6.446, 7.461], [1.596, 6.45, 7.471], [-3.185, 9.211, 7.442], [1.598, 0.934, 7.464], [3.191, 3.684, 7.472], [-0.0, 3.685, 7.482], [-0.016, 11.039, 8.016], [-3.183, 5.54, 8.098], [-6.365, 11.044, 8.099], [3.18, 5.522, 8.124], [-1.595, 8.284, 8.097], [-3.191, 11.05, 8.096], [0.008, 5.525, 8.132], [1.596, 2.773, 8.128], [-0.057, 11.019, 9.917], [-3.178, 5.609, 10.029], [3.146, 5.503, 10.065], [-6.309, 11.01, 10.035], [-1.649, 8.318, 10.045], [0.053, 5.52, 10.078], [-3.192, 10.998, 10.046], [1.616, 2.81, 10.079], [-3.257, 9.172, 10.651], [3.249, 3.645, 10.785], [-0.017, 9.238, 10.747], [-0.037, 3.666, 10.798], [-1.579, 11.937, 10.754], [1.59, 6.53, 10.795], [1.618, 0.954, 10.792], [-1.556, 6.455, 10.81], [-0.135, 7.579, 12.345], [0.0, 1.771, 12.395], [-1.621, 4.613, 12.411], [-3.095, 12.616, 12.427], [-4.361, 8.582, 12.574], [1.601, 4.395, 14.075], [-5.294, 10.702, 14.958], [-1.815, 10.021, 15.385], [-0.867, 3.088, 15.751], [0.202, 6.652, 15.79], [-3.106, 6.802, 15.369], [2.856, 2.103, 16.186], [-4.366, 8.98, 17.667], [1.456, 4.536, 17.904], [-1.704, 4.462, 19.081], [-0.758, 8.3, 18.664], [0.16, 1.23, 18.573], [-2.549, 11.362, 18.944], [-3.087, 6.732, 21.147], [0.588, 6.042, 21.636], [-4.976, 10.064, 21.075], [2.486, 2.701, 20.888]]}, "structure_relaxed_in_r2scan": {"lattice_angstrom": [[4.783, 2.761, 0.0], [-6.377, 11.045, 0.0], [-2.22, 0.039, 37.661]], "species": ["Ca", "In", "In", "Ga", "Ca", "Ca", "N", "Ca", "Ca", "Ga", "Ga", "N", "N", "N", "N", "N", "Ga", "Ga", "Ga", "N", "Ga", "N", "N", "Ga", "Ga", "Ga", "N", "Ga", "Ga", "Ga", "N", "N", "N", "N", "N", "Ga", "Ga", "N", "Ga", "N", "Ga", "Ga", "Ga", "Ga", "Ga", "Ga", "Ga", "Ga", "Ga", "N", "N", "N", "N", "N", "N", "N", "N", "Ga", "Ga", "Ga", "Ga", "Ga", "Ga", "Ga", "Ga", "N", "N", "N", "N", "N", "N", "N", "N", "Ga", "Ga", "Ga", "Ga", "Ga", "Ga", "Ga", "Ga", "N", "N", "N", "N", "N", "N", "N", "N", "Ga", "Ga", "Ga", "Ga", "Ga", "Ga", "Ga", "Ga", "N", "N", "N", "N", "N", "N", "N", "N", "Ga", "Ga", "Ga", "Ga", "Ga", "Ga", "Ga", "Ga", "N", "N", "N", "N", "N", "N", "N", "N", "Ga", "Ga", "Ga", "Ga", "Ga", "Ga", "Ga", "Ga", "N", "N", "N", "N", "N", "N", "N", "N", "Ga", "Ga", "Ga", "Ga", "Ga", "Ga", "Ga", "Ga", "N", "N", "N", "N", "N", "N", "N", "N", "Ca", "Ca", "Ca", "Ca", "Ca", "In", "In", "Ca", "Ca", "Ca", "In", "Ca", "Ca", "In", "Ca", "Ca", "Ca", "In", "In", "Ca", "Ca", "Ca"], "cartesian_positions_angstrom": [[0.653, 9.491, -15.957], [1.553, 2.607, -15.676], [-0.709, 11.694, -14.318], [1.705, 7.818, -13.74], [0.221, 4.915, -13.63], [3.877, 4.095, -13.365], [2.738, 6.159, -13.41], [-1.901, 8.364, -13.355], [-3.796, 11.445, -13.371], [0.066, 11.648, -11.565], [3.146, 6.255, -11.469], [-2.993, 9.946, -11.545], [3.35, 4.38, -10.851], [-1.47, 7.215, -11.314], [-4.665, 12.592, -11.431], [0.063, 4.453, -11.312], [1.597, 3.385, -10.849], [-3.127, 6.167, -11.311], [-0.018, 6.244, -10.6], [1.745, 7.137, -10.445], [0.276, 0.651, -10.532], [0.203, 9.929, -10.544], [-1.335, 12.552, -10.558], [-1.602, 9.016, -10.573], [-3.097, 11.663, -10.622], [-0.053, 4.291, -8.331], [1.522, 3.447, -8.876], [-1.447, 12.508, -8.543], [1.661, 7.09, -8.481], [0.109, 9.856, -8.537], [-0.098, 6.156, -8.446], [0.085, 0.669, -8.448], [-1.704, 9.005, -8.68], [-3.262, 11.744, -8.714], [-3.221, 6.046, -7.628], [3.213, 4.36, -8.743], [1.665, 1.73, -7.929], [-1.589, 3.272, -7.722], [-1.584, 7.296, -7.747], [-4.784, 8.81, -7.604], [-3.119, 10.031, -7.786], [-4.786, 8.374, -5.617], [-3.128, 10.924, -5.565], [-3.257, 5.662, -5.653], [-1.574, 8.246, -5.55], [-1.585, 2.855, -5.695], [0.009, 5.531, -5.247], [0.009, 0.034, -5.248], [1.663, 2.643, -5.67], [-1.608, 11.996, -4.879], [-4.733, 11.906, -4.821], [-0.026, 9.277, -4.897], [-3.179, 9.112, -4.797], [1.599, 6.511, -4.993], [-1.612, 6.352, -4.82], [3.181, 3.76, -4.967], [0.046, 3.656, -4.954], [-1.594, 11.965, -2.917], [-4.783, 11.965, -2.917], [0.0, 9.204, -2.917], [-3.188, 9.204, -2.917], [1.594, 6.443, -2.917], [-1.594, 6.443, -2.917], [3.188, 3.682, -2.917], [0.0, 3.682, -2.917], [-4.783, 8.284, -2.277], [-3.188, 11.045, -2.277], [-3.188, 5.522, -2.277], [-1.594, 8.284, -2.277], [-1.594, 2.761, -2.277], [0.0, 5.522, -2.277], [0.0, 0.0, -2.277], [1.594, 2.761, -2.277], [-4.783, 8.284, -0.32], [-3.188, 11.045, -0.32], [-3.188, 5.522, -0.32], [-1.594, 8.284, -0.32], [-1.594, 2.761, -0.32], [0.0, 5.522, -0.32], [0.0, 0.0, -0.32], [1.594, 2.761, -0.32], [-1.594, 11.965, 0.32], [-4.783, 11.965, 0.32], [0.0, 9.204, 0.32], [-3.188, 9.204, 0.32], [1.594, 6.443, 0.32], [-1.594, 6.443, 0.32], [3.188, 3.682, 0.32], [0.0, 3.682, 0.32], [-1.594, 11.965, 2.277], [-4.783, 11.965, 2.277], [0.0, 9.204, 2.277], [-3.188, 9.204, 2.277], [1.594, 6.443, 2.277], [-1.594, 6.443, 2.277], [3.188, 3.682, 2.277], [0.0, 3.682, 2.277], [-4.783, 8.284, 2.917], [-3.188, 11.045, 2.917], [-3.188, 5.522, 2.917], [-1.594, 8.284, 2.917], [-1.594, 2.761, 2.917], [0.0, 5.522, 2.917], [0.0, 0.0, 2.917], [1.594, 2.761, 2.917], [-4.784, 8.284, 4.873], [-3.194, 11.047, 4.87], [-3.183, 5.519, 4.874], [-1.596, 8.279, 4.87], [-1.593, 2.762, 4.884], [0.004, 5.52, 4.88], [-0.001, 0.007, 4.875], [1.594, 2.765, 4.882], [-1.599, 11.97, 5.487], [-4.783, 11.972, 5.51], [0.002, 9.197, 5.487], [-3.186, 9.205, 5.496], [1.596, 6.443, 5.516], [-1.588, 6.44, 5.509], [3.189, 3.683, 5.517], [-0.0, 3.682, 5.523], [-0.003, 9.188, 7.437], [-1.612, 11.971, 7.437], [-1.58, 6.443, 7.471], [1.597, 6.447, 7.482], [-3.186, 9.207, 7.453], [1.599, 0.932, 7.475], [3.193, 3.68, 7.483], [0.001, 3.681, 7.493], [-0.017, 11.035, 8.012], [-3.183, 5.538, 8.087], [-6.363, 11.04, 8.09], [3.181, 5.519, 8.115], [-1.594, 8.281, 8.087], [-3.191, 11.046, 8.088], [0.01, 5.522, 8.123], [1.597, 2.77, 8.123], [-0.059, 11.014, 9.928], [-3.179, 5.599, 10.04], [3.15, 5.498, 10.075], [-6.313, 11.008, 10.048], [-1.647, 8.31, 10.055], [0.052, 5.513, 10.093], [-3.195, 10.994, 10.061], [1.616, 2.804, 10.096], [-3.259, 9.164, 10.645], [3.256, 3.642, 10.772], [-0.018, 9.23, 10.74], [-0.039, 3.658, 10.783], [-1.583, 11.933, 10.745], [1.594, 6.528, 10.774], [1.619, 0.953, 10.785], [-1.552, 6.448, 10.795], [-0.15, 7.574, 12.386], [-0.003, 1.774, 12.437], [-1.622, 4.605, 12.444], [-3.09, 12.609, 12.459], [-4.362, 8.548, 12.584], [1.567, 4.472, 14.011], [-5.25, 10.588, 14.971], [-1.824, 10.052, 15.463], [-0.89, 3.127, 15.762], [0.19, 6.702, 15.769], [-3.161, 6.912, 15.285], [2.804, 2.174, 16.09], [-4.329, 8.903, 17.828], [1.448, 4.524, 17.869], [-1.606, 4.267, 19.244], [-0.713, 8.185, 18.748], [0.23, 1.098, 18.5], [-2.577, 11.417, 18.944], [-3.099, 6.666, 21.219], [0.555, 6.052, 21.792], [-5.042, 10.12, 21.158], [2.437, 2.768, 20.898]]}}, {"contact_face": "(100)", "contact_strains_percent": [2.8, -3.5], "area_angstrom2": 52.8, "formula": "Ca16Ga53In6N54", "electron_barrier_eV": 0.77, "hole_barrier_eV": 2.39, "interface_energy_J_per_m2": 1.13, "rough_electron_barrier_at_the_opposite_face_eV": 1.11, "depth_of_the_deepest_atom_whose_bonding_differs_from_the_bulks_angstrom": 5.2, "k_mesh": [6, 4, 1], "largest_force_eV_per_angstrom": 0.078, "relaxation_settled": true, "thickest_mixed_layer_angstrom": 0.0, "contact_atoms": 22, "contact_atoms_over_3.6_angstrom_from_the_semiconductors": 15, "structure_from_the_learned_potential": {"lattice_angstrom": [[4.783, 2.761, 0.0], [-4.783, 8.284, 0.0], [-0.273, -0.773, 37.392]], "species": ["Ca", "Ca", "In", "In", "Ca", "Ca", "Ca", "N", "N", "N", "Ga", "Ga", "Ga", "N", "N", "N", "Ga", "Ga", "Ga", "Ga", "N", "Ga", "N", "N", "N", "N", "N", "Ga", "Ga", "Ga", "Ga", "Ga", "Ga", "Ga", "Ga", "Ga", "N", "N", "N", "N", "N", "N", "Ga", "Ga", "Ga", "Ga", "Ga", "Ga", "N", "N", "N", "N", "N", "N", "Ga", "Ga", "Ga", "Ga", "Ga", "Ga", "N", "N", "N", "N", "N", "N", "Ga", "Ga", "Ga", "Ga", "Ga", "Ga", "N", "N", "N", "N", "N", "N", "Ga", "Ga", "Ga", "Ga", "Ga", "Ga", "N", "N", "N", "N", "N", "N", "Ga", "Ga", "Ga", "Ga", "Ga", "Ga", "N", "N", "N", "N", "N", "N", "Ga", "Ga", "Ga", "Ga", "Ga", "Ga", "N", "N", "N", "N", "N", "N", "Ca", "Ca", "Ca", "Ca", "In", "In", "Ca", "Ca", "Ca", "Ca", "In", "In", "Ca", "Ca", "Ca"], "cartesian_positions_angstrom": [[-0.485, 3.6, -15.632], [-0.893, 9.132, -15.643], [-2.323, 6.314, -15.655], [2.629, 3.731, -15.078], [1.204, 6.719, -13.698], [-3.967, 8.326, -13.364], [1.676, 3.301, -11.822], [-3.133, 9.379, -11.466], [1.662, 6.811, -11.374], [0.128, 9.648, -11.446], [-1.456, 8.697, -11.192], [3.278, 5.956, -10.898], [1.618, 8.677, -10.68], [-1.42, 6.927, -10.488], [-0.005, 4.127, -10.267], [3.285, 4.161, -10.442], [-4.628, 8.65, -10.537], [0.134, 5.928, -10.7], [3.191, 4.023, -8.467], [0.037, 3.956, -8.269], [1.576, 8.548, -8.774], [-1.524, 6.758, -8.389], [-4.63, 8.57, -8.592], [0.001, 5.793, -7.6], [-1.512, 8.511, -7.56], [1.676, 3.031, -7.644], [3.218, 5.774, -7.59], [0.261, 9.557, -7.682], [1.615, 6.947, -7.683], [1.701, 1.183, -8.014], [1.556, 8.282, -5.534], [-1.604, 8.294, -5.515], [3.236, 5.534, -5.563], [-0.029, 5.576, -5.543], [0.057, -0.112, -5.494], [1.63, 2.851, -5.561], [-0.035, 9.137, -4.775], [-3.195, 9.256, -4.954], [1.614, 6.391, -4.874], [-1.625, 6.462, -4.902], [3.257, 3.681, -4.95], [0.019, 3.722, -4.939], [0.0, 9.204, -2.917], [-3.188, 9.204, -2.917], [1.594, 6.443, -2.917], [-1.594, 6.443, -2.917], [3.188, 3.682, -2.917], [0.0, 3.682, -2.917], [1.594, 8.284, -2.277], [-1.594, 8.284, -2.277], [3.188, 5.522, -2.277], [0.0, 5.522, -2.277], [0.0, 0.0, -2.277], [1.594, 2.761, -2.277], [1.594, 8.284, -0.32], [-1.594, 8.284, -0.32], [3.188, 5.522, -0.32], [0.0, 5.522, -0.32], [0.0, 0.0, -0.32], [1.594, 2.761, -0.32], [0.0, 9.204, 0.32], [-3.188, 9.204, 0.32], [1.594, 6.443, 0.32], [-1.594, 6.443, 0.32], [3.188, 3.682, 0.32], [0.0, 3.682, 0.32], [0.0, 9.204, 2.277], [-3.188, 9.204, 2.277], [1.594, 6.443, 2.277], [-1.594, 6.443, 2.277], [3.188, 3.682, 2.277], [0.0, 3.682, 2.277], [1.594, 8.284, 2.917], [-1.594, 8.284, 2.917], [3.188, 5.522, 2.917], [0.0, 5.522, 2.917], [0.0, 0.0, 2.917], [1.594, 2.761, 2.917], [1.592, 8.286, 4.862], [-1.593, 8.291, 4.864], [3.188, 5.521, 4.863], [0.0, 5.524, 4.866], [0.003, 0.006, 4.87], [1.599, 2.762, 4.864], [-0.0, 9.21, 5.515], [-3.185, 9.21, 5.523], [1.596, 6.445, 5.504], [-1.598, 6.45, 5.498], [3.189, 3.681, 5.52], [0.002, 3.675, 5.501], [-1.61, 6.451, 7.436], [-0.003, 3.665, 7.44], [0.007, 9.213, 7.46], [1.596, 6.444, 7.45], [1.608, 0.935, 7.471], [3.19, 3.687, 7.468], [-0.018, 5.512, 8.037], [1.592, 8.286, 8.1], [-1.584, 8.287, 8.114], [0.011, 0.013, 8.11], [-1.594, 2.762, 8.108], [1.594, 2.773, 8.138], [-0.057, 5.489, 9.943], [1.594, 8.226, 10.046], [-1.53, 8.249, 10.046], [0.052, 0.058, 10.035], [3.141, 5.545, 10.057], [1.567, 2.833, 10.082], [1.526, 6.403, 10.661], [-1.586, 6.426, 10.761], [0.033, 9.244, 10.791], [-3.154, 9.208, 10.822], [-0.03, 3.705, 10.803], [3.228, 3.708, 10.814], [3.162, 1.861, 12.25], [-3.086, 7.022, 12.468], [0.451, 5.805, 12.61], [-0.46, 2.316, 12.704], [-2.164, 4.875, 14.884], [2.341, 2.48, 15.093], [-0.764, 7.998, 15.475], [0.944, 5.027, 16.301], [-4.412, 8.674, 16.385], [-2.6, 5.645, 18.067], [-1.03, 2.888, 18.302], [-1.029, 8.411, 18.537], [2.178, 2.809, 18.796], [0.558, 5.78, 20.019], [-4.161, 8.127, 20.152]]}, "structure_relaxed_in_r2scan": {"lattice_angstrom": [[4.783, 2.761, 0.0], [-4.783, 8.284, 0.0], [-0.496, -0.716, 37.348]], "species": ["Ca", "Ca", "In", "In", "Ca", "Ca", "Ca", "N", "N", "N", "Ga", "Ga", "Ga", "N", "N", "N", "Ga", "Ga", "Ga", "Ga", "N", "Ga", "N", "N", "N", "N", "N", "Ga", "Ga", "Ga", "Ga", "Ga", "Ga", "Ga", "Ga", "Ga", "N", "N", "N", "N", "N", "N", "Ga", "Ga", "Ga", "Ga", "Ga", "Ga", "N", "N", "N", "N", "N", "N", "Ga", "Ga", "Ga", "Ga", "Ga", "Ga", "N", "N", "N", "N", "N", "N", "Ga", "Ga", "Ga", "Ga", "Ga", "Ga", "N", "N", "N", "N", "N", "N", "Ga", "Ga", "Ga", "Ga", "Ga", "Ga", "N", "N", "N", "N", "N", "N", "Ga", "Ga", "Ga", "Ga", "Ga", "Ga", "N", "N", "N", "N", "N", "N", "Ga", "Ga", "Ga", "Ga", "Ga", "Ga", "N", "N", "N", "N", "N", "N", "Ca", "Ca", "Ca", "Ca", "In", "In", "Ca", "Ca", "Ca", "Ca", "In", "In", "Ca", "Ca", "Ca"], "cartesian_positions_angstrom": [[-0.483, 3.811, -15.756], [-0.893, 9.312, -15.721], [-2.307, 6.499, -15.593], [2.638, 3.948, -15.123], [1.218, 6.87, -13.722], [-4.009, 8.411, -13.415], [1.55, 3.424, -11.892], [-3.224, 9.5, -11.543], [1.538, 6.953, -11.358], [0.019, 9.769, -11.493], [-1.559, 8.819, -11.198], [3.132, 6.083, -10.828], [1.491, 8.822, -10.659], [-1.532, 7.056, -10.463], [-0.107, 4.229, -10.273], [3.124, 4.266, -10.482], [-4.755, 8.798, -10.634], [0.015, 6.043, -10.704], [3.104, 4.084, -8.503], [-0.03, 4.012, -8.268], [1.447, 8.664, -8.743], [-1.612, 6.82, -8.38], [-4.717, 8.68, -8.735], [-0.066, 5.847, -7.607], [-1.59, 8.574, -7.546], [1.608, 3.073, -7.64], [3.164, 5.813, -7.6], [0.112, 9.739, -7.73], [1.551, 7.066, -7.614], [1.588, 1.21, -7.984], [1.58, 8.224, -5.51], [-1.602, 8.324, -5.509], [3.21, 5.535, -5.572], [-0.042, 5.593, -5.549], [0.057, -0.107, -5.556], [1.615, 2.867, -5.548], [-0.005, 9.133, -4.781], [-3.191, 9.274, -4.914], [1.605, 6.345, -4.818], [-1.626, 6.478, -4.883], [3.247, 3.685, -4.928], [-0.006, 3.731, -4.932], [0.0, 9.204, -2.917], [-3.188, 9.204, -2.917], [1.594, 6.443, -2.917], [-1.594, 6.443, -2.917], [3.188, 3.682, -2.917], [0.0, 3.682, -2.917], [1.594, 8.284, -2.277], [-1.594, 8.284, -2.277], [3.188, 5.522, -2.277], [0.0, 5.522, -2.277], [0.0, 0.0, -2.277], [1.594, 2.761, -2.277], [1.594, 8.284, -0.32], [-1.594, 8.284, -0.32], [3.188, 5.522, -0.32], [0.0, 5.522, -0.32], [0.0, 0.0, -0.32], [1.594, 2.761, -0.32], [0.0, 9.204, 0.32], [-3.188, 9.204, 0.32], [1.594, 6.443, 0.32], [-1.594, 6.443, 0.32], [3.188, 3.682, 0.32], [0.0, 3.682, 0.32], [0.0, 9.204, 2.277], [-3.188, 9.204, 2.277], [1.594, 6.443, 2.277], [-1.594, 6.443, 2.277], [3.188, 3.682, 2.277], [0.0, 3.682, 2.277], [1.594, 8.284, 2.917], [-1.594, 8.284, 2.917], [3.188, 5.522, 2.917], [0.0, 5.522, 2.917], [0.0, 0.0, 2.917], [1.594, 2.761, 2.917], [1.591, 8.282, 4.866], [-1.594, 8.288, 4.868], [3.187, 5.517, 4.867], [-0.0, 5.52, 4.87], [0.003, 0.002, 4.873], [1.599, 2.758, 4.867], [0.001, 9.207, 5.512], [-3.184, 9.207, 5.521], [1.596, 6.442, 5.505], [-1.598, 6.447, 5.497], [3.189, 3.678, 5.518], [0.003, 3.673, 5.498], [-1.609, 6.445, 7.442], [-0.002, 3.66, 7.444], [0.009, 9.209, 7.465], [1.597, 6.438, 7.458], [1.609, 0.93, 7.477], [3.192, 3.683, 7.474], [-0.018, 5.506, 8.034], [1.592, 8.281, 8.094], [-1.581, 8.283, 8.106], [0.013, 0.008, 8.107], [-1.592, 2.757, 8.103], [1.597, 2.768, 8.131], [-0.06, 5.482, 9.951], [1.592, 8.217, 10.056], [-1.532, 8.241, 10.053], [0.055, 0.047, 10.051], [3.145, 5.54, 10.07], [1.568, 2.821, 10.091], [1.524, 6.393, 10.653], [-1.59, 6.418, 10.749], [0.035, 9.238, 10.79], [-3.144, 9.2, 10.805], [-0.026, 3.694, 10.801], [3.231, 3.7, 10.807], [3.163, 1.852, 12.259], [-3.062, 6.991, 12.492], [0.483, 5.724, 12.616], [-0.48, 2.3, 12.744], [-2.136, 4.759, 14.81], [2.292, 2.432, 15.07], [-0.768, 8.004, 15.393], [0.899, 5.03, 16.219], [-4.56, 8.816, 16.375], [-2.714, 5.792, 17.983], [-1.194, 3.049, 18.206], [-1.214, 8.64, 18.386], [2.001, 2.999, 18.81], [0.407, 6.0, 19.941], [-4.35, 8.329, 20.115]]}}], "notes_on_the_results": {"notes": ["the search could add or remove atoms at the chemical potentials given, as if from a reservoir, and the interface energy includes what that gained; had the two crystals been their only source, with pure elements left over, the same cells would give 1.41 J/m², or less if those elements reacted in turn"]}, "run_times": ["structure search with the learned potential PET-MAD, 2 runs (129 to 175 atoms): 586 to 859 s each on 16 vCPUs (AMD EPYC).", "r²SCAN relaxation in our DFT code, 2 runs (129 to 175 atoms): 272 to 441 s each on 16 vCPUs (Intel Xeon).", "r²SCAN single point in our DFT code (175 atoms): 1,473 s on 16 vCPUs (Intel Xeon).", "r²SCAN single point in our DFT code (129 atoms): 187 s on 16 vCPUs (Intel Xeon)."]}